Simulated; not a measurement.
{"formula": "Zr2NiAl", "space_group": "P-1", "property": "orbital make-up of the electronic states", "method": {"name": "r²SCAN, with Löwdin's projections of the states", "program": "our DFT code", "known_error": "In our tests on 61 crystals, our DFT code and VASP agreed within 0.05 eV on a centre and 1 point on a share nine times in ten, but another choice of orbitals often changes a share by 10 to 60% of itself, and typically moves a centre by 0.1 eV, or by 0.3 for an early metal's d and 0.7 for a metal's p."}, "notes": ["Our DFT code projects the states on free atoms' orbitals, made orthogonal by Löwdin's method, and our own script averages over energy, so counts and shares are approximate.", "A shell's centre is the mean energy of the middle 80% of its filled states, over all its element's atoms, and its marks are the means around their 10% and 90% points. Its count includes its share of the bonds, so a formally empty shell has one too.", "Energies are from the Fermi level, and states are counted down to −12 eV, or −17 for Zr 4d and Al 3p. A shell may have gaps between its marks, so its centre is a mean and needn't be a level. Weight in a distant band can pull a mark far out, and the centre too.", "Densities of states are of both spins, and are converged to about 5%, except beside narrow peaks and in dips. Those at the Fermi level are averaged over about 0.1 eV, so beside a steep edge they take in its tail.", "The rest of the states lies in shells that aren't named, such as most elements' outer s, or in no orbital, as between the atoms. Most metals' empty p shells aren't projected on, so their neighbours' counts and shares take in part of that weight."], "structure": {"cell": {"a": 5.036, "b": 5.514, "c": 5.564, "alpha": 106.09, "beta": 91.28, "gamma": 104.34}, "sites": [["Zr", "2i", 0.1509, 0.1232, 0.2696], ["Zr", "2i", 0.251, 0.5229, 0.8566], ["Ni", "2i", 0.3792, 0.0502, 0.8235], ["Al", "2i", 0.308, 0.7086, 0.412]], "relaxed_in": "r²SCAN", "starting_structure": "a calculated one from the Alexandria database"}, "values": {"filled_shells": {"Zr 4d": {"electrons_per_atom": 3.1, "centre_eV": -1.81, "lower_mark_eV": -4.2, "upper_mark_eV": -0.3}, "Ni 3d": {"electrons_per_atom": 8.8, "centre_eV": -2.45, "lower_mark_eV": -3.3, "upper_mark_eV": -1.3}, "Al 3p": {"electrons_per_atom": 2.4, "centre_eV": -2.53, "lower_mark_eV": -5.2, "upper_mark_eV": -0.6}}, "states_at_the_fermi_level_per_eV_per_atom": 0.72, "mean_states_per_eV_per_atom_in_ranges_from_the_fermi_level": {"−1.5 to 0 eV": 0.87, "−0.3 to 0 eV": 0.76, "0 to 0.3 eV": 0.86, "0 to 1.5 eV": 0.82}, "shares_at_the_fermi_level_percent": {"Zr 4d": 65, "Al 3p": 13, "Ni 3d": 12, "the rest": 10}, "states_at_the_fermi_level_per_eV_per_atom_of_its_element": {"Zr 4d": 0.94, "Ni 3d": 0.35, "Al 3p": 0.36}}, "ground_state": {"method": "r²SCAN", "program": "our DFT code", "energy_above_hull_meV_per_atom": 56, "magnetic_order": "none"}, "notes_on_the_results": {"notes": ["Within 1.5 eV of the Fermi level the density of states, per eV and atom and averaged over about 0.1 eV, is highest (1.13) at +0.55 eV. Within 1.5 eV of the Fermi level it is lowest (0.54) at +1.25 eV."]}, "run_times": {"this_property": ["Our DFT code, r²SCAN single point with density of states (8 atoms, 392 k-points, 2,366-point k-mesh for the density of states): 47 s on 16 vCPUs (AMD EPYC)."]}}